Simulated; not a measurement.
{"formula": "Ba2CaTaO6", "space_group": "C2/m", "property": "magnetic ground state among collinear orders", "method": {"name": "r²SCAN", "program": "dft", "known_error": "On oxides and halides that come out as metals without a U in our tests, it told rightly whether a magnet has a net moment or is an antiferromagnet in 25 of 44, and gave moments to 32 of 38 that have no magnetic order. Its competing phases and elements may have used one too. Put on one zero, their energies agreed within 0.13 meV per atom in nine of ten, but about one magnetic run in fifty ended in another state."}, "notes": ["The moments are spins alone, and a site's is that within a sphere whose radius is about 0.4 of its atom's shortest bond.", "A label such as O1 counts that element's sites, in the structure's order.", "The values with spin–orbit coupling rest on a further run, with no atom moved and the spins started along c. All the others leave it out.", "Without a U, r²SCAN can turn an insulating oxide or halide with moments into a metal.", "r²SCAN can give a metal moments that are too large, or that the real one lacks, and can choose the wrong order."], "caution": "Some of these results are doubtful; see the notes after them.", "values": {"magnetic_order": "ferromagnetic", "kind_of_order_is_decided_in_this_method": true, "net_moment_μB_per_formula_unit": 1.0, "magnetisation_T": 0.076, "site_moments_μB": {"O1": 0.17, "O2": 0.16}, "spin_polarisation_at_fermi_level_percent": -100, "whole_band_gap_of_the_insulating_spin_eV": 5.02, "with_spin_orbit": {"sizes_of_spin_moments_μB": {"O": 0.17}, "net_spin_moment_μB_per_formula_unit": 1.0}, "without_it_on_the_same_k_points": {"sizes_of_spin_moments_μB": {"O": 0.17}, "net_spin_moment_μB_per_formula_unit": 1.0}, "list_of_orders": [{"order": "parallel spins", "energy_meV_per_magnetic_atom": 0}, {"order": "no moments", "energy_meV_per_magnetic_atom": 11.8}]}, "structure": {"cell": {"a": 10.407, "b": 5.999, "c": 6.043, "beta": 125.37}, "sites": [["Ba", "4i", 0.2496, 0, 0.7477], ["Ca", "2a", 0, 0, 0], ["Ta", "2d", 0, 0.5, 0.5], ["O", "4i", 0.2684, 0, 0.2213], ["O", "8j", 0.0246, 0.2668, 0.2938]], "relaxed_in": "r²SCAN", "starting_structure": "a calculated one from the Open Quantum Materials Database"}, "ground_state": {"method": "r²SCAN", "program": "dft", "energy_above_hull_meV_per_atom": 81}, "notes_on_the_results": {"notes": ["By their coarse meshes of k-points, the list's energies can be several meV off.", "The polarisation is averaged over about 0.1 eV, and is negative since it favours the minority spin.", "This is the lowest state found from 18 collinear starts. The list's distances and energies, per O, are from rougher runs with fewer k-points, on the structure relaxed from parallel spins. With the full k-points, and relaxed only where that promised a gain, the best other state lies 11.8 meV per O higher. One rougher run, whose opposed spins are slight within the atomic spheres, ended 5.1 meV per O above parallel spins, and isn't counted among the other states. So their lead may be smaller.", "It is a half-metal, with its gap in the majority spin."]}}